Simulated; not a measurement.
{"case": "S in place of Ge or Si at the interface of NiSi₀.₅Ge₀.₅(10-1) on Si₀.₅Ge₀.₅(111)", "method": "The results below are calculated by density functional theory, and not measured. Each follows the name of its functional. The learned potential PET-MAD relaxed 367 starting structures. From its lowest, undistorted sites and displacements of the best, r²SCAN in our DFT code (PAW, 500 eV, Gaussian smearing of 0.1 eV) relaxed 35 to 0.02 eV/Å on a shifted 3×3 k-mesh, and gave the listed sites' values on 6×5. The slab has a dipole correction. Its two ends are held, at the distance that PET-MAD's relaxation or else the clean cell gave, unless r²SCAN's stress across it was over 0.3 GPa and so reset that. HSE06, also in our DFT code, ran on the whole cell at r²SCAN's structures. Its value is its difference from r²SCAN on 3×3, added to r²SCAN's. Taking that on 2×2 instead moves the energies and shifts that are given by up to 0.04 eV. For 4 of HSE06's sites our DFT code warned that a state with a gap or unpaired electrons might lie lower, which wasn't pursued. Band edges are the bulk crystal's in the same functional, placed in the cell by the potential at its atoms. For the lower density, only each region's lowest site, and any undistorted rival of a distorted one, were relaxed again by r²SCAN in a wider cell, with spin where they had it and values on 3×3. The meshes leave a change of under about 0.03 eV between the densities unresolved. A site has spin only where a moment is given. Nothing has spin–orbit coupling.", "check_against_measurements": "This method failed its check against measurements: r²SCAN missed 14 segregation and partition energies at silicides and germanides by 0.46 eV (root mean square), against 0.28 eV for guessing zero, though nearly all of those rest on one study each and about half weren't at equilibrium. Its shifts at the lowest site missed 22 measured changes in the effective barrier, mostly at unknown densities of dopant, by 0.26 eV, against 0.29 eV for guessing no change, and had the right sign for only 11 of the 15 that were 0.1 eV or more. No measurement tested the segregation energy from the semiconductor's interior, which site is lowest, the barriers themselves, or any value in HSE06 or at the lower density.", "numerical_checks": "In 24 cases at contacts, r²SCAN single points in VASP came within 0.08 eV of our DFT code's for one segregation energy each and any shift, and a finer k-mesh moved those by up to 0.04 eV. A longer search found no lower site for that energy but for a form of Se in Si that only a dense sheet can take. A slab thinner by a fifth moved four dopants' energies at one contact by up to 0.07 eV from the semiconductor's interior and 0.13 eV from the metal's.", "limits": "This is one ordered interface at 0 K, with one dopant atom in each cell. It has no steps, dislocations, vacancies, clusters or second phases, which can dominate a real sample, and nothing tests whether so much of the dopant would dissolve.", "interface": "Calculated figures here are r²SCAN's, unless another method is named. NiSi₀.₅Ge₀.₅ (MnP type, with a = 5.21, b = 3.38 and c = 5.72 Å before straining) is laid with its (10-1) face on Si₀.₅Ge₀.₅(111), and its [1 0 1] direction along the semiconductor's [0 −1 1]. The semiconductor has r²SCAN's own lattice, and the contact is strained to fit it, by +1.4% along that direction and +0.5% across it. That leaves it under a mean tension of 2.2 GPa, which a relaxed film lacks. That stress lowers a dopant's energy inside the contact by about 0.07 eV for each 5 Å³ that it adds, and does the opposite for one that shrinks the crystal. This orientation was picked because it fits a small cell, and needn't be the one in which a real film grows. The SiGe is an ordered stand-in for the random alloy, in which every atom has two Si and two Ge neighbours. The contact's Si and Ge are ordered too. The Si₀.₅Ge₀.₅ ends in a plane of 2 Ge and 2 Si. The next plane has 2 Si and 2 Ge, and the one over it 4 Ni and 2 Ge. At the interface, 2 Si and 1 Ge lie off the contact's own sites, and are counted with it. The bonds from the semiconductor to the contact, up to 1.2 times the sum of the covalent radii, are 2 Ge–Ge of 2.40 to 2.42 Å and 2 Si–Si of 2.38 to 2.44 Å. The slab has 30 Å of the semiconductor under 16 Å of the contact. The contact's far face is held on the strained crystal's sites, and is bare. Hydrogen closes every bond of the semiconductor's far face. The learned potential PET-MAD searched over where each crystal ends and how the two lie, with single atoms of Ni and Si added or removed, and r²SCAN relaxed 10 of its lowest structures. The lowest of those was taken. Short anneals with that potential then found no lower arrangement of the same atoms. The search may have missed a lower structure, and kept only abrupt ones, so any mixing or further reaction of the two crystals is left out. The structure wasn't compared with a measured one.", "definitions": "The segregation energy is that of the cell with S on the lowest site found at the interface, less that with it on the lowest found in one side's interior, both in place of Ge or Si. It is negative where the dopant prefers the interface, which reaches from about 4.6 Å under the boundary to 3.6 Å over it. The boundary is the height at which Si₀.₅Ge₀.₅, below, meets NiSi₀.₅Ge₀.₅. The energies in sites count from that lowest site at the interface. Every cell is neutral and has one dopant, so in an interior too the dopants form a sheet. Its carriers can pass to the other side, 1 to 2 nm away, so that reference isn't a bulk crystal's at a set Fermi level. The shift is the doped cell's barrier for electrons less the clean cell's, from the electrostatic potential at the deep atoms of each side, so that it includes any band bending in the first 1 to 2 nm. The barrier for holes changes by as much the other way. A barrier lies between the Fermi level and a band edge of bulk Si₀.₅Ge₀.₅, and is negative where the Fermi level is in that band. S was also tried in place of Ni or as an interstitial, with DFT only where the potential put that near the lowest. Sites that replace different atoms are compared at the chemical potentials that the crystals Si, Ge and Ni₂SiGe set.", "warnings": ["Some of these results are doubtful; see the notes after them."], "dopant_density_in_1e14_per_cm2": 1.88, "segregation_energy_eV": {"from the interior of Si₀.₅Ge₀.₅": {"r2SCAN": -2.93, "HSE06": -3.08}, "from the interior of NiSi₀.₅Ge₀.₅": {"r2SCAN": -1.77, "HSE06": -1.93}}, "electron_barrier_shift_eV": {"r2SCAN": -0.11, "HSE06": -0.11}, "lowest_site_at_the_interface": {"relaxed_in": "r2SCAN", "place": "the first atomic layer of NiSi₀.₅Ge₀.₅", "sort": "in place of Ge", "height_over_the_boundary_A": 0.8, "neighbours": "1 Ni at 2.16 Å and 2 Ge at 2.27 to 2.39 Å", "replaces_atom": 88}, "partition_energy_eV": {"inside NiSi₀.₅Ge₀.₅ less inside Si₀.₅Ge₀.₅": {"r2SCAN": -1.16, "HSE06": -1.16}}, "barriers_eV": {"r2SCAN": {"clean": {"for electrons": 0.35, "for holes": 0.25}, "doped": {"for electrons": 0.24, "for holes": 0.36}}, "HSE06": {"clean": {"for electrons": 0.48, "for holes": 0.44}, "doped": {"for electrons": 0.37, "for holes": 0.55}}}, "at_a_lower_density_in_r2SCAN": {"dopant_density_in_1e14_per_cm2": 0.94, "segregation_energy_eV": {"from the interior of Si₀.₅Ge₀.₅": -2.97, "from the interior of NiSi₀.₅Ge₀.₅": -1.81}, "electron_barrier_shift_eV": -0.06, "neighbours_at_the_interface": "1 Ni at 2.16 Å and 2 Ge at 2.28 to 2.39 Å"}, "over_all_sorts_of_site_in_r2SCAN": {"lowest_sort": {"at the interface": "in place of Ge", "inside Si₀.₅Ge₀.₅": "as an interstitial", "inside NiSi₀.₅Ge₀.₅": "in place of Ge"}, "segregation_energy_eV": {"from the interior of Si₀.₅Ge₀.₅": -2.53, "from the interior of NiSi₀.₅Ge₀.₅": -1.77}, "electron_barrier_shift_eV": -0.11}, "sites": [{"relaxed_in": "r2SCAN", "place": "the interior of Si₀.₅Ge₀.₅", "sort": "as an interstitial", "height_over_the_boundary_A": -16.0, "neighbours": "2 Si at 2.10 to 2.11 Å", "counts_as_the_interface": false, "energy_eV": {"r2SCAN": 2.53}}, {"relaxed_in": "r2SCAN", "place": "the interior of Si₀.₅Ge₀.₅", "sort": "in place of Ge", "height_over_the_boundary_A": -14.7, "neighbours": "2 Si at 2.40 Å and 2 Ge at 2.57 to 2.67 Å", "replaces_atom": 39, "counts_as_the_interface": false, "energy_eV": {"r2SCAN": 2.93, "HSE06": 3.08}, "raises_the_upper_ends_levels_against_the_lowers_by_eV": {"r2SCAN": 0.35}}, {"relaxed_in": "r2SCAN", "place": "the third atomic layer of Si₀.₅Ge₀.₅", "sort": "in place of Ge", "height_over_the_boundary_A": -4.5, "neighbours": "2 Si at 2.33 Å and 1 Ge at 2.50 Å", "replaces_atom": 74, "largest_move_of_another_atom_A": 0.8, "counts_as_the_interface": true, "energy_eV": {"r2SCAN": 2.24, "HSE06": 2.28}, "electron_barrier_shift_eV": {"r2SCAN": -0.37, "HSE06": -0.49}}, {"relaxed_in": "r2SCAN", "place": "the first atomic layer of Si₀.₅Ge₀.₅", "sort": "in place of Ge", "height_over_the_boundary_A": -1.4, "neighbours": "2 Si at 2.30 to 2.32 Å and 1 Ge at 2.55 Å", "replaces_atom": 84, "largest_move_of_another_atom_A": 1.0, "counts_as_the_interface": true, "energy_eV": {"r2SCAN": 1.76}, "electron_barrier_shift_eV": {"r2SCAN": -0.3}}, {"relaxed_in": "r2SCAN", "place": "the interface", "sort": "in place of Si", "height_over_the_boundary_A": 0.7, "neighbours": "1 Si at 2.18 Å, 1 Ni at 2.28 Å and 1 Ge at 2.38 Å", "replaces_atom": 87, "moved_off_that_site_A": 1.4, "counts_as_the_interface": true, "energy_eV": {"r2SCAN": 0.81}, "electron_barrier_shift_eV": {"r2SCAN": 0.13}}, {"relaxed_in": "r2SCAN", "place": "the first atomic layer of NiSi₀.₅Ge₀.₅", "sort": "in place of Ge", "height_over_the_boundary_A": 0.8, "neighbours": "1 Ni at 2.16 Å and 2 Ge at 2.27 to 2.39 Å", "replaces_atom": 88, "counts_as_the_interface": true, "energy_eV": {"r2SCAN": 0.0, "HSE06": 0.0}, "electron_barrier_shift_eV": {"r2SCAN": -0.11, "HSE06": -0.11}}, {"relaxed_in": "r2SCAN", "place": "the first atomic layer of NiSi₀.₅Ge₀.₅", "sort": "in place of Si", "height_over_the_boundary_A": 0.8, "neighbours": "1 Si at 2.18 Å, 1 Ni at 2.26 Å and 1 Ge at 2.45 Å", "replaces_atom": 81, "moved_off_that_site_A": 1.2, "counts_as_the_interface": true, "energy_eV": {"r2SCAN": 0.7}, "electron_barrier_shift_eV": {"r2SCAN": -0.03}}, {"relaxed_in": "r2SCAN", "place": "the first atomic layer of NiSi₀.₅Ge₀.₅", "sort": "in place of Ge", "height_over_the_boundary_A": 1.0, "neighbours": "2 Ni at 2.32 to 2.39 Å and 2 Ge at 2.34 to 2.45 Å", "replaces_atom": 82, "counts_as_the_interface": true, "energy_eV": {"r2SCAN": 0.97}, "electron_barrier_shift_eV": {"r2SCAN": -0.07}}, {"relaxed_in": "r2SCAN", "place": "the interior of NiSi₀.₅Ge₀.₅", "sort": "in place of Ge", "height_over_the_boundary_A": 8.7, "neighbours": "6 Ni at 2.21 to 2.44 Å", "replaces_atom": 136, "counts_as_the_interface": false, "energy_eV": {"r2SCAN": 1.77, "HSE06": 1.93}}, {"relaxed_in": "r2SCAN", "place": "the interior of NiSi₀.₅Ge₀.₅", "sort": "in place of Ge", "height_over_the_boundary_A": 8.7, "neighbours": "6 Ni at 2.22 to 2.66 Å", "replaces_atom": 117, "counts_as_the_interface": false, "energy_eV": {"r2SCAN": 1.81}}], "change_in_an_electrons_potential_energy": {"about": "In r²SCAN, with the dopant on that lowest site: the median over the other atoms in slices of 4 Å, against the deep atoms of Si₀.₅Ge₀.₅.", "height_over_the_boundary_A": [-30, -26, -22, -18, -14, -10, -6, -2, 2, 6, 10, 14, 16], "eV": [0.0, 0.0, 0.0, 0.0, 0.0, 0.0, 0.0, 0.01, 0.11, 0.1, 0.11, 0.11, 0.11]}, "structures": {"about": "Cartesian positions in Å, both relaxed in r²SCAN. The doped one has the lowest site at the interface, and began from PET-MAD's relaxed structure. Atoms count from 1.", "cell": [[0.0, 6.7959, 0.0], [-7.8472, 0.0, 0.0], [0.0, 0.0, 61.7188]], "boundary_z": 38.8, "held_atoms": [1, 2, 3, 4, 13, 14, 15, 16, 25, 26, 27, 28, 126, 127, 128, 129, 130, 131, 132, 133, 145, 146, 147, 148, 149, 150, 151, 152], "clean": ["Si -3.906 2.321 8.062", "Ge -1.944 1.154 8.769", "Ge -1.944 5.625 8.037", "Si -3.906 4.532 8.863", "Si -3.904 4.570 11.219", "Ge -1.942 3.422 11.992", "Ge -1.942 1.106 11.210", "Si -3.903 6.789 12.037", "Si -3.902 0.033 14.403", "Ge -1.940 5.692 15.195", "Ge -1.940 3.374 14.430", "Si -3.901 2.250 15.237", "Si -7.829 2.321 8.062", "Ge -5.868 1.154 8.769", "Ge -5.868 5.625 8.037", "Si -7.829 4.532 8.863", "Si -7.827 4.570 11.219", "Ge -5.865 3.422 11.992", "Ge -5.865 1.106 11.210", "Si -7.827 6.789 12.037", "Si -7.825 0.033 14.403", "Ge -5.863 5.692 15.195", "Ge -5.864 3.374 14.430", "Si -7.825 2.250 15.237", "H -3.906 2.386 6.569", "H -1.944 5.560 6.500", "H -7.829 2.386 6.569", "H -5.867 5.560 6.500", "Si -3.900 2.293 17.605", "Ge -1.938 1.160 18.400", "Ge -1.938 5.640 17.634", "Si -3.900 4.512 18.438", "Si -3.898 4.554 20.808", "Ge -1.935 3.423 21.605", "Ge -1.936 1.108 20.837", "Si -3.897 6.775 21.639", "Si -3.896 0.022 24.008", "Ge -1.933 5.687 24.804", "Ge -1.933 3.370 24.044", "Si -3.894 2.240 24.847", "Si -3.891 2.283 27.218", "Ge -1.930 1.147 28.023", "Ge -1.931 5.635 27.240", "Si -3.897 4.510 28.033", "Si -3.898 4.558 30.398", "Ge -1.944 3.420 31.182", "Ge -1.926 1.091 30.467", "Si -3.894 6.763 31.275", "Si -3.888 0.005 33.658", "Ge -1.907 5.667 34.411", "Ge -1.955 3.369 33.606", "Si -3.898 2.238 34.457", "Si -7.823 2.293 17.605", "Ge -5.861 1.160 18.401", "Ge -5.861 5.640 17.634", "Si -7.823 4.512 18.437", "Si -7.821 4.554 20.807", "Ge -5.859 3.422 21.607", "Ge -5.859 1.108 20.838", "Si -7.821 6.775 21.637", "Si -7.820 0.023 24.006", "Ge -5.859 5.688 24.803", "Ge -5.857 3.370 24.046", "Si -7.819 2.240 24.847", "Si -7.817 2.281 27.219", "Ge -5.852 1.153 28.017", "Ge -5.859 5.638 27.238", "Si -7.817 4.505 28.041", "Si -7.816 4.548 30.409", "Ge -5.849 3.424 31.203", "Ge -5.847 1.101 30.457", "Si -7.800 6.758 31.264", "Si -7.788 0.004 33.639", "Ge -5.835 5.655 34.498", "Ge -5.850 3.370 33.639", "Si 0.010 2.257 34.374", "Si -3.887 2.290 36.835", "Ge -1.939 1.128 37.555", "Ge -1.864 5.598 36.844", "Si -3.779 4.477 37.743", "Si -3.250 4.398 40.062", "Ge -1.366 1.008 39.908", "Si -0.017 2.304 36.712", "Ge -5.905 1.178 37.484", "Ge -5.824 5.570 36.982", "Si -7.809 4.441 37.780", "Si -0.032 4.397 40.213", "Ge -6.777 1.083 39.715", "Ni -7.041 1.016 43.625", "Ni -2.861 2.677 43.672", "Ni -1.629 2.956 41.282", "Ni -5.666 0.993 41.605", "Si -1.393 1.013 42.777", "Ge -4.016 2.609 41.501", "Si -7.208 2.757 42.037", "Ge -4.613 1.006 43.746", "Ni -5.162 2.776 45.259", "Ni -1.363 1.008 45.104", "Si -4.884 1.009 46.758", "Ge -7.519 2.696 45.303", "Si -2.892 2.709 45.951", "Ni -6.908 4.399 43.721", "Ni -2.855 6.140 43.669", "Ni -1.629 5.855 41.274", "Ni -5.728 4.419 41.356", "Si -1.311 4.407 43.018", "Ge -4.003 6.200 41.497", "Si -7.222 6.054 42.050", "Ge -4.546 4.410 43.537", "Ni -5.162 6.037 45.263", "Ni -1.386 4.408 45.219", "Si -4.858 4.407 46.818", "Ge -7.516 6.117 45.295", "Si -2.891 6.105 45.949", "Ni -2.613 1.008 47.487", "Ni -6.414 2.699 47.554", "Ge -0.268 1.008 47.418", "Ni -6.165 1.009 51.337", "Ni -2.096 2.706 51.377", "Ni -0.865 2.705 49.052", "Ni -4.913 1.009 49.025", "Si -0.564 1.009 50.609", "Ge -3.216 2.701 49.153", "Si -6.453 2.704 49.809", "Ge -3.811 1.009 51.281", "Ni -1.909 1.009 55.179", "Ni -5.703 2.708 55.219", "Ni -4.457 2.708 52.899", "Ni -0.663 1.009 52.860", "Si -4.171 1.009 54.442", "Ge -6.812 2.708 52.979", "Si -2.195 2.708 53.636", "Ge -7.401 1.009 55.099", "Ni -2.597 4.407 47.527", "Ni -6.414 6.115 47.555", "Ge -0.247 4.408 47.432", "Ni -6.166 4.407 51.332", "Ni -2.096 6.108 51.377", "Ni -0.865 6.108 49.052", "Ni -4.912 4.407 49.046", "Si -0.570 4.407 50.609", "Ge -3.217 6.112 49.153", "Si -6.453 6.110 49.809", "Ge -3.807 4.407 51.290", "Ni -1.909 4.407 55.179", "Ni -5.703 6.106 55.219", "Ni -4.457 6.106 52.899", "Ni -0.663 4.407 52.860", "Si -4.171 4.407 54.442", "Ge -6.812 6.106 52.979", "Si -2.195 6.106 53.636", "Ge -7.401 4.407 55.099"], "doped": ["Si -3.906 2.321 8.105", "Ge -1.944 1.154 8.812", "Ge -1.944 5.625 8.080", "Si -3.906 4.532 8.905", "Si -3.895 4.565 11.262", "Ge -1.932 3.416 12.036", "Ge -1.932 1.101 11.253", "Si -3.893 6.783 12.080", "Si -3.884 0.023 14.448", "Ge -1.921 5.681 15.240", "Ge -1.922 3.364 14.475", "Si -3.882 2.239 15.283", "Si -7.829 2.321 8.105", "Ge -5.868 1.154 8.812", "Ge -5.868 5.625 8.080", "Si -7.829 4.532 8.905", "Si -7.818 4.565 11.262", "Ge -5.855 3.416 12.036", "Ge -5.856 1.101 11.253", "Si -7.817 6.783 12.081", "Si -7.808 0.023 14.448", "Ge -5.845 5.681 15.240", "Ge -5.846 3.364 14.475", "Si -7.806 2.239 15.283", "H -3.906 2.386 6.611", "H -1.944 5.560 6.543", "H -7.829 2.386 6.611", "H -5.867 5.560 6.542", "Si -3.874 2.278 17.651", "Ge -1.911 1.144 18.447", "Ge -1.911 5.625 17.680", "Si -3.872 4.497 18.484", "Si -3.863 4.535 20.855", "Ge -1.899 3.402 21.653", "Ge -1.901 1.088 20.886", "Si -3.861 6.754 21.688", "Si -3.853 -0.003 24.059", "Ge -1.888 5.661 24.855", "Ge -1.889 3.346 24.092", "Si -3.848 2.215 24.895", "Si -3.838 2.254 27.267", "Ge -1.876 1.118 28.072", "Ge -1.878 5.605 27.292", "Si -3.842 4.480 28.087", "Si -3.837 4.525 30.452", "Ge -1.889 3.381 31.247", "Ge -1.863 1.058 30.515", "Si -3.829 6.733 31.324", "Si -3.815 -0.031 33.707", "Ge -1.831 5.634 34.454", "Ge -1.899 3.326 33.677", "Si -3.843 2.188 34.549", "Si -7.797 2.277 17.652", "Ge -5.834 1.144 18.448", "Ge -5.835 5.625 17.679", "Si -7.795 4.496 18.484", "Si -7.786 4.535 20.854", "Ge -5.823 3.402 21.654", "Ge -5.824 1.088 20.886", "Si -7.785 6.754 21.686", "Si -7.776 -0.002 24.055", "Ge -5.815 5.661 24.854", "Ge -5.813 3.345 24.094", "Si -7.774 2.215 24.895", "Si -7.765 2.252 27.268", "Ge -5.798 1.122 28.063", "Ge -5.807 5.605 27.291", "Si -7.765 4.473 28.098", "Si -7.758 4.509 30.470", "Ge -5.785 3.384 31.254", "Ge -5.783 1.066 30.501", "Si -7.735 6.725 31.310", "Si -7.712 -0.036 33.682", "Ge -5.757 5.610 34.534", "Ge -5.779 3.326 33.688", "Si 0.080 2.218 34.421", "Si -3.821 2.256 36.954", "Ge -1.840 1.097 37.606", "Ge -1.763 5.571 36.881", "Si -3.677 4.463 37.793", "Si -3.047 4.423 40.079", "Ge -1.249 1.048 39.969", "Si 0.047 2.300 36.755", "Ge -5.885 1.115 37.526", "Ge -5.722 5.530 37.013", "Si -7.712 4.428 37.833", "Si -0.023 4.404 40.256", "S -6.740 0.897 39.621", "Ni -7.020 1.012 43.617", "Ni -2.864 2.684 43.671", "Ni -1.607 2.943 41.311", "Ni -5.707 1.028 41.515", "Si -1.381 1.019 42.797", "Ge -4.017 2.654 41.482", "Si -7.228 2.788 42.110", "Ge -4.609 1.016 43.664", "Ni -5.171 2.757 45.245", "Ni -1.379 1.014 45.113", "Si -4.891 1.013 46.763", "Ge -7.531 2.689 45.312", "Si -2.904 2.706 45.949", "Ni -6.913 4.411 43.782", "Ni -2.867 6.148 43.667", "Ni -1.592 5.905 41.298", "Ni -5.744 4.387 41.405", "Si -1.316 4.423 43.040", "Ge -4.032 6.170 41.483", "Si -7.208 6.025 42.101", "Ge -4.550 4.413 43.543", "Ni -5.173 6.066 45.246", "Ni -1.400 4.414 45.237", "Si -4.875 4.411 46.799", "Ge -7.532 6.134 45.313", "Si -2.905 6.117 45.948", "Ni -2.623 1.013 47.498", "Ni -6.419 2.703 47.551", "Ge -0.280 1.013 47.422", "Ni -6.170 1.011 51.333", "Ni -2.103 2.706 51.377", "Ni -0.875 2.709 49.056", "Ni -4.920 1.012 49.024", "Si -0.570 1.011 50.610", "Ge -3.225 2.708 49.154", "Si -6.458 2.708 49.807", "Ge -3.816 1.010 51.283", "Ni -1.909 1.009 55.179", "Ni -5.703 2.708 55.219", "Ni -4.457 2.708 52.899", "Ni -0.663 1.009 52.860", "Si -4.171 1.009 54.442", "Ge -6.812 2.708 52.979", "Si -2.195 2.708 53.637", "Ge -7.401 1.009 55.100", "Ni -2.614 4.411 47.520", "Ni -6.420 6.118 47.551", "Ge -0.259 4.410 47.441", "Ni -6.169 4.408 51.331", "Ni -2.103 6.110 51.377", "Ni -0.874 6.110 49.055", "Ni -4.919 4.410 49.033", "Si -0.575 4.409 50.609", "Ge -3.224 6.113 49.153", "Si -6.458 6.110 49.807", "Ge -3.812 4.408 51.289", "Ni -1.909 4.407 55.179", "Ni -5.703 6.106 55.219", "Ni -4.457 6.106 52.899", "Ni -0.663 4.407 52.860", "Si -4.171 4.407 54.442", "Ge -6.812 6.106 52.979", "Si -2.195 6.106 53.637", "Ge -7.401 4.407 55.100"]}, "notes_on_the_results": {"warnings": ["On some of the other sites r²SCAN's Fermi level reaches a band edge, which limits their shifts.", "A form of the main sites' sort that r²SCAN puts up to 0.4 eV lower was set aside, in which an atom beside S bonds to one beside its copy in the next cell. Where such forms were tried in a wider cell of bulk-like Si, they didn't survive.", "Inside Si₀.₅Ge₀.₅, r²SCAN puts S 0.40 eV lower as an interstitial, so the main value from there isn't counted from its lowest site."]}, "run_times": ["r²SCAN relaxation in our DFT code, 39 runs (152 to 153 atoms): 282 to 1,283 s each on 16 vCPUs (AMD EPYC).", "search of the dopant's sites with the learned potential PET-MAD (152 atoms): 1,232 s on 16 vCPUs (AMD EPYC).", "r²SCAN single point in our DFT code, 27 runs (2 to 153 atoms): 5 to 505 s each on 16 vCPUs (AMD EPYC).", "HSE06 single point in our DFT code, 5 runs (152 atoms): 281 to 688 s each on 60 vCPUs (AMD EPYC, Intel Xeon).", "HSE06 single point in our DFT code, 2 runs (2 atoms): 6 to 7 s each on 16 vCPUs (AMD EPYC).", "HSE06 single point in our DFT code, 5 runs (152 atoms): 162 to 278 s each on 32 vCPUs (AMD EPYC).", "HSE06 single point in our DFT code, 3 runs (152 atoms): 10,131 to 15,185 s each on 60 vCPUs (AMD EPYC, Intel Xeon).", "r²SCAN relaxation in our DFT code, 4 runs (304 atoms): 370 to 617 s each on 32 vCPUs (AMD EPYC).", "r²SCAN single point in our DFT code, 4 runs (304 atoms): 423 to 677 s each on 32 vCPUs (AMD EPYC).", "r²SCAN band edges of a bulk crystal in our DFT code, 2 runs (4 atoms): 8 to 9 s each on 16 vCPUs (AMD EPYC).", "HSE06 band edges of a bulk crystal in our DFT code (4 atoms): 20 s on 16 vCPUs (AMD EPYC)."]}